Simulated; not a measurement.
{"formula": "BaPtCuSb2", "space_group": "P4/nmm", "property": "Mössbauer parameters", "of": {"nucleus": "121Sb"}, "method": {"name": "r²SCAN", "program": "dft", "known_error": "In our tests its isomer shifts missed 16 measured ones by 0.5 mm/s on average, and its quadrupole couplings missed 83 measured ones of various elements, three of them Sb's, by 10% in the median."}, "notes": ["The parameters are for atoms at rest. Velocities are for the γ ray of 37.13 keV. The coupling is eQVzz, for the ground level's tabulated quadrupole moment Q of −543 mb (Stone, IAEA, INDC(NDS)-0833, 2021). A site's number counts its element's sites in the structure's order.", "The isomer shift is against InSb, from the density at the nucleus by a straight line that is fitted to the measured shifts of 16 sites. In our tests that line put InSb itself at +0.47 mm/s, and not at zero. How well it ranks similar crystals hasn't been tested.", "Spin–orbit coupling is left out, which can move the gradients at and beside Pt and Sb. In our tests it moved some heavy elements' by next to nothing, and Bi's in Bi₂Se₃ by over half."], "structure": {"origin_choice": 2, "cell": {"a": 4.738, "c": 10.737}, "sites": [["Ba", "2c", 0.25, 0.25, 0.2422], ["Pt", "2c", 0.25, 0.25, 0.6203], ["Cu", "2a", 0.75, 0.25, 0], ["Sb", "2b", 0.75, 0.25, 0.5], ["Sb", "2c", 0.25, 0.25, 0.8743]], "relaxed_in": "r²SCAN", "starting_structure": "a calculated one from the Open Quantum Materials Database"}, "values": {"sites": {"Sb1": {"isomer_shift_mm_per_s": -0.39, "quadrupole_coupling_mm_per_s": 8.1, "Vzz_1e21_V_per_m2": -18.5, "asymmetry": 0, "Vzz_axis": "along c"}, "Sb2": {"isomer_shift_mm_per_s": 1.11, "quadrupole_coupling_mm_per_s": -2.11, "Vzz_1e21_V_per_m2": 4.82, "asymmetry": 0, "Vzz_axis": "along c (towards a neighbouring Pt)"}}, "mean_isomer_shift_mm_per_s": 0.36}, "ground_state": {"method": "r²SCAN", "program": "dft", "energy_above_hull_meV_per_atom": 4, "magnetic_order": "none"}, "notes_on_the_results": {"notes": ["By Löwdin's projections, Sb1's valence shell holds 1.63 s and 3.29 p electrons, of which the p orbital along the axis of Vzz holds 1.23 electrons, and the two across it 1.03 each on average; Sb2's valence shell holds 1.60 s and 3.87 p electrons, of which the p orbital along the axis of Vzz holds 1.25 electrons, and the two across it 1.31 each on average. These counts move charge from anions to cations, so they compare only between sites with like neighbours, and to about 0.03 electron. In our tests an imbalance of under 0.2 electron followed the gradient poorly. In a few test crystals an s electron was worth about −19 mm/s of shift, and a p electron +1."]}, "run_times": {"this_property": ["r²SCAN single point with electric field gradients (10 atoms, 1,620 k-points): 19 s on 16 vCPUs (AMD EPYC).", "r²SCAN single point with electric field gradients (10 atoms, 768 k-points): 42 s on 4 vCPUs (AMD EPYC).", "r²SCAN single point (10 atoms, 384 k-points): 37 s on 4 vCPUs (AMD EPYC).", "Together these used 10 vCPU-minutes."]}}